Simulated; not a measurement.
{"formula": "RbLi2AcI6", "space_group": "R-3", "property": "orbital make-up of the electronic states", "method": {"name": "r²SCAN+rVV10, with Löwdin's projections of the states", "program": "our DFT code", "known_error": "In our tests on 61 crystals, our DFT code and VASP agreed within 0.05 eV on a centre and 1 point on a share nine times in ten, but another choice of orbitals often changes a share by 10 to 60% of itself, and typically moves a centre by 0.1 eV, or by 0.3 for an early metal's d and 0.7 for a metal's p."}, "notes": ["Our DFT code projects the states on free atoms' orbitals, made orthogonal by Löwdin's method, and our own script averages over energy, so counts and shares are approximate.", "A shell's centre is the mean energy of the middle 80% of its filled states, over all its element's atoms, and its marks are the means around their 10% and 90% points. Its count includes its share of the bonds, so a formally empty shell has one too.", "Energies are from the valence-band top, and states are counted down to −12 eV, or −17 for Rb 4p, Ac 6d and I 5p. A shell may have gaps between its marks, so its centre is a mean and needn't be a level. Weight in a distant band can pull a mark far out, and the centre too.", "The shares of the highest filled and the lowest empty state are means over any states that are degenerate with them. Those within 0.3 eV can differ, since a flatter band nearby can outweigh that state.", "The rest of the states lies in shells that aren't named, such as most elements' outer s, or in no orbital, as between the atoms. Most metals' empty p shells aren't projected on, so their neighbours' counts and shares take in part of that weight.", "The d shell of Ac is wide enough to take in part of the neighbours' states, so its weight in the filled states can be too high.", "The f shell of Ac is empty in the free atom, so its count is mixed in from other states, and its weight in the filled states depends much on the projection.", "These states are calculated without spin–orbit coupling, which would split I 5p and Rb 4p.", "The remaining notes are on the crystal's structure and ground state.", "The gap of a halide in r²SCAN+rVV10 is typically 25 to 35% too narrow, by our tests.", "With spin–orbit coupling a gap in r²SCAN+rVV10 is usually too narrow, so it needn't be nearer the real one than the gap without."], "structure": {"cell": {"a": 7.725, "c": 26.045}, "sites": [["Rb", "3a", 0, 0, 0], ["Li", "6c", 0, 0, 0.1683], ["Ac", "3b", 0, 0, 0.5], ["I", "18f", 0.0053, 0.3571, 0.4325]], "relaxed_in": "r²SCAN+rVV10", "starting_structure": "a calculated one from the Alexandria database"}, "values": {"filled_shells": {"Rb 4p": {"electrons_per_atom": 6.0, "centre_eV": -9.75, "lower_mark_eV": -9.9, "upper_mark_eV": -9.7}, "Ac 6d": {"electrons_per_atom": 1.8, "centre_eV": null, "lower_mark_eV": null, "upper_mark_eV": -0.6}, "Ac 5f": {"electrons_per_atom": 0.5, "centre_eV": -1.72, "lower_mark_eV": -10.3, "upper_mark_eV": -0.2}, "I 5p": {"electrons_per_atom": 5.5, "centre_eV": -0.98, "lower_mark_eV": -1.9, "upper_mark_eV": -0.2}}, "shares_within_0.3_eV_of_the_valence_band_top_percent": {"I 5p": 97, "Ac 5f": 1, "Ac 6d": 1, "the rest": 1}, "shares_within_0.3_eV_of_the_conduction_band_bottom_percent": {"Ac 6d": 79, "I 5p": 9, "the rest": 12}, "shares_of_the_highest_filled_state_percent": {"I 5p": 95, "Ac 5f": 4, "the rest": 1}, "shares_of_the_lowest_empty_state_percent": {"Ac 6d": 79, "I 5p": 7, "the rest": 14}}, "ground_state": {"method": "r²SCAN+rVV10", "program": "our DFT code", "energy_above_hull_meV_per_atom": 74, "magnetic_order": "none"}, "notes_on_the_results": {"notes": ["Part of Ac 6d lies far down, among the s bands, which pull its lower mark down to −11.2 eV, and can pull its centre too, which comes out at −2.68 eV, so neither is given as a value.", "The highest energy at which Rb 4p holds most of the states is −9.68 eV, and the next band begins 7.40 eV above that."]}, "run_times": {"this_property": ["Our DFT code, r²SCAN+rVV10 single point with density of states (10 atoms, 4×4×4 k-mesh, 9×9×9 k-mesh for the density of states): 71 s on 16 vCPUs (Intel Xeon)."]}}